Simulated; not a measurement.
{"formula": "InUBr6", "space_group": "R-3", "property": "band gap", "method": {"name": "HSE06, without phonons or spin–orbit coupling", "program": "dft", "known_error": "We have no test on such magnets, and in our tests on four magnetic dioxides of actinides HSE06 missed the measured gap by 0.3 eV on average."}, "notes": ["Whether the gap is direct is judged in the zone of the magnetic cell, which is twice as large as the crystal's primitive cell and folds its bands.", "Spin–orbit coupling, which is left out, splits a partly filled f shell, and may change this gap markedly.", "The remaining notes are on the crystal's structure and ground state.", "The ground state's moments on uranium are the spins alone, without the orbital moments that spin–orbit coupling brings. The real moments on uranium, and their order, may be quite different, or they may vanish.", "r²SCAN+U can choose the wrong magnetic order, or give one to a crystal that really has none."], "values": {"band_gap_eV": 1.75, "gap_type": "indirect", "least_direct_gap_eV": 1.85, "band_gap_with_spin_orbit_eV": null, "sizes_of_the_largest_moments_within_atomic_spheres_μB": {"U": 1.2}}, "structure": {"cell": {"a": 7.187, "c": 20.067}, "sites": [["In", "3a", 0, 0, 0], ["U", "3b", 0, 0, 0.5], ["Br", "18f", 0.0094, 0.3784, 0.0892]], "relaxed_in": "r²SCAN+U (U = 1 eV on uranium)", "starting_structure": "a calculated one from the Alexandria database"}, "ground_state": {"method": "r²SCAN+U", "program": "dft", "energy_above_hull_meV_per_atom": 175, "band_gap_eV": 1.01, "band_gap_with_spin_orbit_eV": 0.93, "magnetic_order": "antiferromagnetic"}, "notes_on_the_results": {"notes": ["HSE06 with spin–orbit coupling isn't set up here for magnets. The change that the coupling makes in r²SCAN+U would leave a gap of 1.67 eV, but what it does to this partly filled shell there needn't hold in HSE06."]}, "run_times": {"this_property": ["HSE06 single point with band energies, 2 runs (16 atoms, 18 k-points, bands at 6 k-points, spin-polarised): 9.9 to 17 min each on 32 vCPUs (Intel Xeon).", "PBEsol+U single point, 2 runs (16 atoms, 4 k-points, spin-polarised): 20 to 75 s each on 4 vCPUs (Intel Xeon).", "PBEsol+U single point (16 atoms, 4 k-points, spin-polarised): 31 s on 16 vCPUs (AMD EPYC).", "PBEsol+U search for the lowest filling of the orbitals (16 atoms, 4 k-points, spin-polarised, light settings): 4.3 min on 4 vCPUs (Intel Xeon).", "Together these used 15 vCPU-hours."]}}